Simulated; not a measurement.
{"formula": "Li6FeBr8", "space_group": "I4/mmm", "property": "band gap", "method": {"name": "HSE06, without phonons or spin–orbit coupling", "program": "dft", "known_error": "In our tests on 44 magnetic insulators of 3d metals, HSE06 missed the measured gap, mostly an edge of absorption, by 0.7 eV on average, and was usually too wide."}, "notes": ["Whether the gap is direct is judged in the zone of the magnetic cell, which is twice as large as the crystal's primitive cell and folds its bands.", "Excitations within a partly filled d shell can absorb light far below this gap.", "The remaining notes are on the crystal's structure and ground state.", "r²SCAN+U can choose the wrong magnetic order, or give one to a crystal that really has none.", "With a U, an order of the d orbitals can distort a crystal far more than it really does."], "structure": {"cell": {"a": 7.739, "c": 10.989}, "sites": [["Li", "4c", 0, 0.5, 0], ["Li", "8f", 0.25, 0.25, 0.25], ["Fe", "2a", 0, 0, 0], ["Br", "4d", 0, 0.5, 0.25], ["Br", "4e", 0, 0, 0.243], ["Br", "8h", 0.2417, 0.2417, 0]], "relaxed_in": "r²SCAN+U (U = 2.5 eV on Fe)", "starting_structure": "a calculated one, made by putting other elements into a structure from the Materials Project or the Crystallography Open Database and relaxing it with the learned potential PET-OMat"}, "values": {"band_gap_eV": 3.88, "gap_type": "direct", "least_direct_gap_eV": 3.88, "sizes_of_the_largest_moments_within_atomic_spheres_μB": {"Fe": 3.65}}, "ground_state": {"method": "r²SCAN+U", "program": "dft", "energy_above_hull_meV_per_atom": 5, "band_gap_eV": 3.24, "magnetic_order": "antiferromagnetic"}, "notes_on_the_results": {"notes": ["The remaining notes are on the crystal's structure and ground state.", "The crystal's structure is within 0.1 Å of space group Fm-3m.", "The crystal's relaxation began in space group Fm-3m with 15 atoms in the primitive cell, and didn't keep that symmetry.", "The spins lie 7.7 Å or more apart and hardly couple, so they would be paramagnetic at all but the lowest temperatures."]}, "run_times": {"this_property": ["HSE06 single point with band energies (30 atoms, 8 k-points, bands at 4 k-points, spin-polarised): 98 s on 16 vCPUs (Intel Xeon)."]}}